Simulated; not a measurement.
{"title": "Diffusion of Cu through ZrC, by Zr vacancies", "series": ["Cu in conducting carbides, on a metal's site", "Guests in ZrC, on the Zr site"], "method": "Plane-wave PAW DFT in our DFT code, in a neutral periodic cell of the ideal crystal, of fixed size, at 0 K, with no zero-point energy or spin–orbit coupling. The learned potentials PET-MAD-S 1.6 and PET-OMat-S 1.0 proposed starting structures, and give none of the values. r²SCAN relaxed them with quicker settings: a 2×2×2 k-mesh, a smearing of 0.2 eV, coarser grids, larger cores for a host's late metals, and plane waves that fade out around 390 eV. r²SCAN's energies are single points at those structures, on a 5×5×5 mesh (interpolated from a coarser one) with that cutoff at 450 eV and a search for lower electronic and magnetic states, and are extrapolated from a smearing of 0.1 eV to none. PBEsol, RPBE and optB86b-vdW gave single points on the coarse mesh, with spin only where r²SCAN has moments and with those structures stretched to each one's own lattice, and take r²SCAN's correction for the mesh. HSE06 did likewise at r²SCAN's lattice, for r²SCAN's lowest form and highest saddle alone, though a hybrid on so coarse a mesh is unreliable in a conductor.", "search": "As the barrier was high, each potential led a search of its own. In the one that is kept, the potential found 145 forms and tried 443 paths between them. Over both, r²SCAN made 98 relaxations, screened the saddles that could matter by single points, and made 75 climbing-image elastic bands, from bent starts. No saddle's vibrations were calculated. The search allows one vacancy, within 6.0 Å of the guest, and at most one host atom on a wrong site, so it leaves out clusters of vacancies. This is diffusion through the perfect lattice, while in a real film grain boundaries are often much faster.", "definitions": "The migration barrier is the highest saddle of the lowest path found on which the guest can travel without end, over the defect's lowest form. The pair has to travel as a whole, so the vacancy must also get round the guest, or leave it and come back. A binding energy is positive where the two attract. The activation energies are the highest saddle over the lone guest on its site, with and without the cost of making the vacancy, and hold at low temperature while few guests are paired. But where a vacancy costs less than the binding energy, most guests on these sites are paired in equilibrium, so the one with equilibrium vacancies counts from the pair, and equals the migration barrier. Clusters aren't allowed for. A guest that prefers another sort of site has to pay that difference too. A removed host atom goes to a reservoir at either of two limits. Each is where the host meets that pure element (hexagonal close-packed Zr; diamond) or, if that comes first, where the other element's vacancies cost nothing. Each method has its own limits, which are named as in r²SCAN. These are outer bounds, which ignore antisites, the host's other compounds and any that the guest would form. A relaxation volume is by how much the defect would swell a free crystal, and directions are on the conventional cell's three axes.", "known_errors": "Against measurements, the main method's activation energies with equilibrium vacancies, taken at a pure element's chemical potential or midway between the two and not at these records' narrower limits, were 51% off on average (2.25 eV, and at worst 101% too high, for Mo in MoSi₂) for 10 cases in TiC, ZrC, NbC, NiAl, MoSi₂, TiSi₂, CoSi₂ and TiN, and 9 were too high. That misses our mark for the values. The other functionals erred alike. The cell's size and the search's limits explain a part. The rest, which wasn't tested, is probably that real samples are off stoichiometry, and diffuse by clusters of defects or along boundaries. So diffusion in a real film may be many decades faster. The barrier wasn't checked apart from the other terms. In tests, a final mesh 1.6 times as dense moved 9 barriers by 0.01 eV on average (0.4% of their size, and 0.03 eV at most), and 21 vacancies' formation energies by 0.03 eV on average (1.4% of their size, and 0.13 eV at most). Cells of twice the size moved 14 barriers by 0.09 eV on average (3.0% of their size, and 0.39 eV at most), and 12 vacancies' formation energies by 0.07 eV on average (2.3% of their size, and 0.29 eV at most). VASP in our DFT code's place moved 7 barriers by 0.01 eV on average (0.3% of their size, and 0.02 eV at most), and 4 vacancies' formation energies by 0.01 eV on average (0.3% of their size, and 0.02 eV at most). The search can miss a lower path or form. Of 53 routes that a test searched again, twice as hard and with other potentials, 4 ended with a saddle or a resting form over 0.1 eV lower, and 2 with one that much higher, by up to 23% of the barrier. Binding energies are less sure in proportion. The denser mesh moved 7 of them by 0.03 eV on average (9% of their size, and 0.06 eV at most), and the larger cells moved 10 by 0.04 eV (10%, and 0.14 eV at most).", "doubts": ["Some of these results are doubtful; see the notes after them."], "host": {"name": "ZrC", "structure": "rock salt", "space_group": "Fm-3m (225)", "r²SCAN lattice constants, Å": [4.712, 4.712, 4.712], "r²SCAN bulk modulus, GPa": 230, "supercell": "128 sites, at least 13.33 Å from their images", "formation energy, eV per atom": {"r²SCAN": -1.06, "RPBE": -0.92, "optB86b-vdW": -0.99}, "r²SCAN mean Bader charges, e": {"Zr": 2.0, "C": -2.0}, "r²SCAN chemical potentials, in eV from the pure elements'": {"Zr-rich (where C vacancies cost nothing)": {"Zr": -0.98, "C": -1.14}, "C-rich": {"Zr": -2.13, "C": 0.0}}}, "values": {"migration barrier, eV": {"r²SCAN": 4.04, "RPBE": 3.93, "optB86b-vdW": 4.29, "HSE06": 4.34}, "vacancy's formation energy, eV": {"against pure Zr": {"r²SCAN": 8.07, "RPBE": 7.06, "optB86b-vdW": 8.17}, "Zr-rich (where C vacancies cost nothing)": {"r²SCAN": 7.08, "RPBE": 6.09, "optB86b-vdW": 7.38}, "C-rich": {"r²SCAN": 5.94, "RPBE": 5.21, "optB86b-vdW": 6.19}}, "activation energy with equilibrium vacancies, eV": {"Zr-rich (where C vacancies cost nothing)": {"r²SCAN": 8.1, "RPBE": 7.09, "optB86b-vdW": 8.53}, "C-rich": {"r²SCAN": 6.96, "RPBE": 6.21, "optB86b-vdW": 7.35}}, "the lone vacancy": "It rebuilds itself, which gains 1.78 eV in r²SCAN with the quicker settings. Empty or shared sites: Zr, C, C. An atom of C lies off the sites, 1.35 Å from an atom of C. An atom of C lies off the sites, 1.35 Å from an atom of C.", "binding energy of the lowest pair, eV": {"r²SCAN": 3.02, "RPBE": 2.93, "optB86b-vdW": 3.14}, "the path's highest hop that moves the guest": {"in which": "the guest moves 3.99 Å", "its top over the lowest pair, eV": {"r²SCAN": 1.84, "RPBE": 1.81, "optB86b-vdW": 2.07}}, "directions": "That barrier is for travel in all three dimensions."}, "rates": {"about": "Each is log₁₀ of a rate in s⁻¹, as ν exp(−E/kT) with that functional's energy. ν is 9.1 THz, the frequency in a sine-shaped well of the limiting hop's r²SCAN height, length and mass. That leaves out the entropy and the number of equivalent hops, which can add two or more decades, and an error of 0.1 eV is 0.75 decades at 400 °C.", "one pair's passages over the highest saddle": {"100 °C": {"r²SCAN": -41.6, "RPBE": -40.1, "optB86b-vdW": -45.0}, "400 °C": {"r²SCAN": -17.3, "RPBE": -16.5, "optB86b-vdW": -19.2}, "800 °C": {"r²SCAN": -6.0, "RPBE": -5.5, "optB86b-vdW": -7.2}}}, "the lowest form, in r²SCAN": {"form": "The guest is on a site of Zr, 0.43 Å from its centre. Empty or shared sites: C (2.7 Å from the guest), C (2.7 Å from the guest), Zr (3.8 Å from the guest). An atom of C (4.4 Å from the guest) lies off the sites, 1.46 Å from an atom of C. An atom of C (4.4 Å from the guest) lies off the sites, 1.46 Å from an atom of C.", "guest's nearest atoms' distances, Å": {"C": [2.13, 2.13, 2.35, 2.37]}, "guest's Bader charge, e": 0.34, "guest's Bader volume, Å³": 15.4, "guest's moment, μB": 0.0, "relaxation volume, Å³": -6.2, "atoms around the guest (x y z from it, Å)": "C 0.01 0.30 -2.11; C 0.01 -2.11 0.30; C -2.30 0.35 0.34; C 2.32 0.35 0.35; Zr 0.01 -2.05 -2.05; Zr -2.31 0.30 -2.04; Zr -2.31 -2.04 0.31; Zr 2.32 -2.04 0.30; Zr 2.33 0.31 -2.04; Zr 0.00 -2.16 2.64; Zr 0.01 2.64 -2.16"}, "the highest saddle, in r²SCAN": {"on a hop in which": "an atom of C moves 3.34 Å", "guest's nearest atoms' distances, Å": {"C": [2.09, 2.1, 2.11]}, "guest's Bader charge, e": 0.31, "guest's Bader volume, Å³": 15.5, "guest's moment, μB": 0.0, "relaxation volume, Å³": 10.6, "atoms around the guest (x y z from it, Å)": "C 2.02 -0.36 -0.37; C -0.33 -0.34 2.05; C -0.38 2.03 -0.39; Zr -0.36 2.00 1.96; Zr 1.98 2.00 -0.39; Zr 2.03 -0.32 1.99; C -0.76 -0.39 -2.92; Zr -2.65 -0.33 2.06; Zr 1.99 -0.36 -2.71; Zr -0.41 2.03 -2.71; Zr 2.12 -2.67 -0.37; Zr -2.70 2.10 -0.43; Zr -0.17 -2.65 2.21; C 2.01 2.01 1.98"}, "path": {"about": "Energies here are r²SCAN's with the quicker settings, over form A, which is the lowest with the final ones. These hops can be repeated without end, and each round advances the guest by 2.36 Å along [0 1 0] on average.", "forms": {"A": {"energy, eV": 0.0, "form": "The guest is on a site of Zr, 0.43 Å from its centre. Empty or shared sites: C (2.7 Å from the guest), C (2.7 Å from the guest), Zr (3.8 Å from the guest). An atom of C (4.4 Å from the guest) lies off the sites, 1.46 Å from an atom of C. An atom of C (4.4 Å from the guest) lies off the sites, 1.46 Å from an atom of C."}, "B": {"energy, eV": 0.46, "form": "The guest is on a site of Zr, 0.44 Å from its centre. Empty or shared sites: C (2.7 Å from the guest), C (2.7 Å from the guest), Zr (3.8 Å from the guest). An atom of C (3.7 Å from the guest) lies off the sites, 1.36 Å from an atom of C. An atom of C (4.3 Å from the guest) lies off the sites, 1.45 Å from an atom of C."}, "C": {"energy, eV": 0.57, "form": "The guest is on a site of Zr, 0.42 Å from its centre. Empty or shared sites: C (2.6 Å from the guest), C (2.6 Å from the guest), Zr (3.7 Å from the guest). An atom of C (3.1 Å from the guest) lies off the sites, 1.33 Å from an atom of C. An atom of C (4.4 Å from the guest) lies off the sites, 1.35 Å from an atom of C."}, "D": {"energy, eV": 0.3, "form": "The guest is on a site of Zr, 0.59 Å from its centre. Empty or shared sites: C (2.7 Å from the guest), C (2.7 Å from the guest), Zr (3.7 Å from the guest). An atom of C (1.8 Å from the guest) lies off the sites, 1.3 Å from an atom of C. An atom of C (4.3 Å from the guest) lies off the sites, 1.34 Å from an atom of C."}, "E": {"energy, eV": 0.74, "form": "The guest is on a site of Zr, 0.68 Å from its centre. Empty or shared sites: C (2.4 Å from the guest), C (2.9 Å from the guest), Zr (3.7 Å from the guest). An atom of C (2.0 Å from the guest) lies off the sites, 1.47 Å from an atom of C. An atom of C (4.2 Å from the guest) lies off the sites, 1.34 Å from an atom of C."}, "F": {"energy, eV": 2.52, "form": "The guest is on a site of Zr, 0.5 Å from its centre. Empty or shared sites: C (2.7 Å from the guest), C (2.7 Å from the guest), Zr (3.8 Å from the guest). An atom of C (2.7 Å from the guest) lies off the sites, 1.39 Å from an atom of C. An atom of C (4.4 Å from the guest) lies off the sites, 1.34 Å from an atom of C."}, "G": {"energy, eV": 3.21, "form": "The guest is on a site of Zr, 0.43 Å from its centre. Empty or shared sites: C (2.6 Å from the guest), C (2.6 Å from the guest), C (2.7 Å from the guest), Zr (3.7 Å from the guest), Zr (3.7 Å from the guest). An atom of C (2.4 Å from the guest) lies off the sites, 1.34 Å from an atom of C. An atom of C (3.0 Å from the guest) lies off the sites, 1.34 Å from an atom of C. An atom of Zr (3.3 Å from the guest) lies off the sites, 2.11 Å from an atom of C. An atom of C (4.3 Å from the guest) lies off the sites, 1.43 Å from an atom of C."}, "H": {"energy, eV": 3.36, "form": "The guest is on a site of Zr, 0.55 Å from its centre. Empty or shared sites: C (2.7 Å from the guest), C (2.7 Å from the guest), Zr (3.8 Å from the guest). An atom of C (4.1 Å from the guest) lies off the sites, 1.34 Å from an atom of C. An atom of C (4.2 Å from the guest) lies off the sites, 1.5 Å from an atom of C."}, "I": {"energy, eV": 1.71, "form": "The guest is on a site of Zr, 0.61 Å from its centre. Empty or shared sites: C (2.6 Å from the guest), C (2.7 Å from the guest), Zr (3.2 Å from the guest). An atom of C (1.9 Å from the guest) lies off the sites, 1.31 Å from an atom of C. An atom of C (3.2 Å from the guest) lies off the sites, 1.34 Å from an atom of C."}, "J": {"energy, eV": 0.99, "form": "The guest is on a site of Zr, 0.46 Å from its centre. Empty or shared sites: C (2.7 Å from the guest), Zr (3.8 Å from the guest). An atom of C (4.1 Å from the guest) lies off the sites, 1.32 Å from an atom of C."}, "K": {"energy, eV": 0.75, "form": "The guest lies off the sites, 0.74 Å from the nearest. Empty or shared sites: Zr (0.7 Å from the guest), C (2.4 Å from the guest), C (2.9 Å from the guest), Zr (3.6 Å from the guest). An atom of C (1.9 Å from the guest) lies off the sites, 1.38 Å from an atom of C. An atom of C (4.3 Å from the guest) lies off the sites, 1.34 Å from an atom of C."}}, "hops": [{"from": "A", "to": "B", "in which": "an atom of C moves 1.33 Å", "top, eV": 0.75}, {"from": "B", "to": "C", "in which": "an atom of C moves 2.98 Å and an atom of C moves 1.2 Å", "top, eV": 2.54}, {"from": "C", "to": "D", "in which": "an atom of C moves 3.16 Å and an atom of C moves 2.32 Å", "top, eV": 2.34}, {"from": "D", "to": "E", "in which": "an atom of C moves 1.19 Å", "top, eV": 1.09}, {"from": "E", "to": "F", "in which": "an atom of C moves 1.06 Å", "top, eV": 2.54}, {"from": "F", "to": "G", "in which": "an atom of Zr moves 2.43 Å", "top, eV": 3.82}, {"from": "G", "to": "H", "in which": "an atom of C moves 1.52 Å", "top, eV": 3.97}, {"from": "H", "to": "I", "in which": "an atom of C moves 3.34 Å", "top, eV": 4.01}, {"from": "I", "to": "J", "in which": "an atom of C moves 2.45 Å", "top, eV": 3.25}, {"from": "J", "to": "I", "in which": "an atom of C moves 2.45 Å", "top, eV": 3.25}, {"from": "I", "to": "H", "in which": "an atom of C moves 3.34 Å", "top, eV": 4.01}, {"from": "H", "to": "G", "in which": "an atom of C moves 1.52 Å", "top, eV": 3.97}, {"from": "G", "to": "F", "in which": "an atom of Zr moves 2.43 Å", "top, eV": 3.82}, {"from": "F", "to": "E", "in which": "an atom of C moves 1.06 Å", "top, eV": 2.54}, {"from": "E", "to": "D", "in which": "an atom of C moves 1.19 Å", "top, eV": 1.09}, {"from": "D", "to": "K", "in which": "an atom of C moves 0.93 Å", "top, eV": 1.1}, {"from": "K", "to": "K", "in which": "the guest moves 3.99 Å", "top, eV": 1.81}, {"from": "K", "to": "D", "in which": "an atom of C moves 0.93 Å", "top, eV": 1.1}, {"from": "D", "to": "C", "in which": "an atom of C moves 3.16 Å and an atom of C moves 2.32 Å", "top, eV": 2.34}, {"from": "C", "to": "B", "in which": "an atom of C moves 2.98 Å and an atom of C moves 1.2 Å", "top, eV": 2.54}, {"from": "B", "to": "A", "in which": "an atom of C moves 1.33 Å", "top, eV": 0.75}]}, "notes_on_the_results": {"doubts": ["The search stopped with hops still untried that might give a lower path."]}, "run_times": ["r²SCAN relaxation of the perfect supercell, in our DFT code (128 atoms): 56 s on 16 vCPUs (AMD EPYC).", "r²SCAN single points at the full cutoff, on the fine mesh with a search for lower electronic states, and on the coarse mesh, in our DFT code, 7 runs (127 to 128 atoms): 455 to 2,430 s each on 16 vCPUs (AMD EPYC).", "single points in PBEsol, RPBE, optB86b-vdW, in our DFT code, 3 runs (127 to 128 atoms): 121 to 7,736 s each on 8 vCPUs (AMD EPYC, Intel Xeon).", "relaxations of a reference crystal or molecule in each functional, in our DFT code, 8 runs (1 to 8 atoms): 5 to 15 s each on 8 vCPUs (AMD EPYC).", "a search for forms and paths with the learned potential PET-OMat-S 1.0, which only proposes structures (127 atoms): 4,524 s on 8 vCPUs (AMD EPYC).", "a stretch of the search for the lowest path, which is many r²SCAN relaxations and elastic bands, in our DFT code, 16 runs (127 atoms): 85 to 3,349 s each on 16 vCPUs (AMD EPYC, Intel Xeon, Intel Xeon 6975P-C).", "a search for forms and paths with the learned potential PET-MAD-S 1.6, which only proposes structures (127 atoms): 8,190 s on 8 vCPUs (Intel Xeon).", "single points in HSE06, in our DFT code (127 atoms): 2,037 s on 32 vCPUs (AMD EPYC 9755).", "a search for single sites' forms with the learned potential PET-OMat-S 1.0, which only proposes structures, 2 runs (127 to 128 atoms): 124 to 346 s each on 4 vCPUs (AMD EPYC).", "r²SCAN relaxations of one site, in our DFT code, 2 runs (127 to 128 atoms): 127 to 669 s each on 8 vCPUs (AMD EPYC).", "r²SCAN single points at the full cutoff, on the fine mesh with a search for lower electronic states, and on the coarse mesh, in our DFT code (127 atoms): 31 s on one H100.", "single points in PBEsol, RPBE, optB86b-vdW, in our DFT code (127 atoms): 11 s on one H100."]}